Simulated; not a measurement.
{"material": "amorphous Zr₈₀Mg₁₂Sr₈ oxynitride with 17% N", "nominal_atomic_percent": {"Mg": 4.51, "N": 10.61, "O": 51.79, "Sr": 3.01, "Zr": 30.09}, "how_its_cells_were_made": "The learned potential PET-MAD-S 1.6 cooled 6 melts of about 98 atoms (starting temperature 3700 to 4300 K) at 88 to 730 K/ps, with its pressure corrected to DFT's, to 45% of their starting temperature, and then to 300 K in a few ps. VASP, in r²SCAN+rVV10 without spin, then relaxed each glass's atoms and volume at 0 K. Springs kept the hot anions from pairing. So fast a quench leaves more disorder than a real glass has, and the composition may really crystallise or unmix.", "cell": "Number 3 of 6. One cell's values scatter about the glass's.", "atoms_in_the_cell": {"Mg": 4, "N": 10, "O": 50, "Sr": 3, "Zr": 29}, "structure": {"method": "A learned potential's quench, last relaxed in r²SCAN+rVV10 by our DFT code.", "cubic_cell_side_angstrom": 10.875, "positions_angstrom": {"Mg": [[10.45, 5.81, 10.35], [7.26, 2.15, 6.04], [2.34, 10.66, 8.74], [9.72, 7.19, 7.56]], "N": [[6.32, 7.23, 1.33], [0.95, 6.42, 0.91], [6.46, 5.38, 9.58], [6.65, 2.64, 9.79], [3.57, 7.03, 1.54], [0.25, 2.2, 7.43], [1.57, 6.13, 3.74], [7.16, 8.92, 3.55], [1.25, 10.78, 5.74], [10.13, 9.46, 3.22]], "O": [[5.19, 2.02, 2.86], [3.78, 4.36, 3.42], [8.8, 10.17, 8.71], [1.08, 9.08, 0.74], [2.31, 0.58, 2.5], [2.05, 4.39, 6.09], [6.95, 0.1, 10.76], [9.75, 7.46, 9.43], [4.21, 5.73, 7.28], [9.23, 10.44, 5.68], [0.04, 5.47, 7.57], [8.9, 8.59, 0.87], [5.59, 4.98, 5.19], [1.83, 9.09, 3.51], [8.32, 2.72, 1.09], [9.0, 5.59, 0.93], [4.31, 1.56, 0.42], [3.15, 1.14, 7.64], [6.14, 4.21, 1.33], [5.84, 1.96, 7.42], [6.48, 0.49, 5.46], [2.32, 7.1, 6.27], [4.69, 9.94, 2.03], [10.15, 1.17, 2.62], [0.54, 9.98, 8.56], [7.33, 0.73, 2.48], [9.5, 4.09, 9.5], [3.18, 9.52, 10.13], [10.65, 7.87, 5.95], [9.81, 0.12, 0.19], [1.95, 1.09, 10.41], [8.6, 1.69, 7.48], [5.89, 10.26, 8.16], [7.45, 3.17, 4.42], [4.2, 7.43, 4.47], [4.26, 10.12, 4.89], [8.15, 7.11, 6.24], [4.59, 7.4, 9.77], [7.55, 4.09, 7.07], [3.61, 4.65, 0.37], [1.89, 3.23, 1.61], [3.71, 3.65, 8.69], [1.31, 4.0, 9.71], [1.21, 2.25, 4.23], [2.14, 6.78, 8.98], [7.44, 5.53, 3.42], [9.77, 6.91, 3.62], [9.67, 4.59, 5.47], [3.44, 9.4, 7.28], [3.73, 1.98, 5.16]], "Sr": [[10.71, 2.25, 0.2], [6.9, 8.59, 9.94], [9.54, 3.41, 3.21]], "Zr": [[9.7, 3.63, 7.52], [8.17, 7.02, 2.09], [5.77, 3.88, 8.32], [8.94, 8.7, 4.8], [2.57, 9.05, 5.38], [2.94, 2.92, 10.42], [0.38, 6.04, 5.38], [4.97, 8.05, 2.66], [3.16, 10.8, 0.79], [8.91, 10.51, 1.9], [3.6, 5.65, 5.18], [0.65, 0.12, 3.7], [3.74, 7.54, 8.0], [7.65, 5.36, 5.44], [2.43, 7.68, 10.86], [4.75, 0.3, 6.69], [10.2, 0.22, 7.27], [5.92, 3.94, 3.36], [3.06, 2.33, 3.29], [7.84, 4.25, 10.69], [10.26, 9.32, 10.1], [6.01, 10.71, 3.71], [7.17, 0.8, 8.8], [5.2, 5.88, 0.25], [2.06, 4.91, 8.09], [2.29, 5.26, 1.95], [0.54, 7.82, 2.58], [1.9, 1.91, 6.18], [6.4, 1.78, 0.9]]}}, "density": {"method": "The volume that VASP's r²SCAN+rVV10 gave after the learned potential's quench.", "known_error": "It was 4% from the measured density (root mean square) in 45 oxide glasses and dense films.", "g_per_cm3": 5.09}, "thermal_conductivity": {"method": "Calculated by the harmonic theory of Allen and Feldman, in r²SCAN+rVV10 without spin, by our plane-wave PAW DFT code. That relaxed the cell's atoms again at its volume, to 0.003 eV/Å, and found its force constants by perturbation theory, at 500 eV and Γ. They were interpolated to 4×4×4 wavevectors, with the long-ranged forces of the Born charges. A mode's diffusivity sums its couplings to the others by the heat flux, and we gave that sum's delta function a Gaussian's standard deviation of 1.2 meV, which is four spacings of the lower half of the modes. The modes have Bose–Einstein statistics, and the structure is frozen at every temperature. Anharmonicity, the long free paths of sound waves, any electrons' heat and a film's interfaces are left out.", "known_error": "It usually reads low, and it failed its check on films. For about 55 bulk oxide glasses at room temperature, it gave a median 0.8 of the measured value, and 0.65 to 1.1 for eight in ten. About a quarter of those were measured as diffusivities, which we multiplied by our own heat capacities. For 19 oxide and nitride films the median was 0.8 too, but that range was 0.5 to 1.6, and it predicted the changes between one laboratory's films no better than assuming none. In–Zn and In–Ga–Zn oxides read 0.45 to 0.75, and no oxide of Hf or Zr could be checked. Other temperatures are nearly unchecked, and the cold values can be much lower still, as Si₃N₄'s was at 100 K.", "at_300_k_w_per_m_k": 0.909, "along_x_y_and_z_at_300_k_w_per_m_k": [0.877, 0.862, 0.988], "by_temperature_w_per_m_k": {"100 K": 0.456, "150 K": 0.633, "200 K": 0.759, "250 K": 0.847, "300 K": 0.909, "400 K": 0.985, "500 K": 1.03, "600 K": 1.05}}, "dielectric_response": {"method": "Perturbation theory in r²SCAN+rVV10 by our DFT code, on a shifted 2×2×2 mesh, with the ions' part from the harmonic modes at Γ. One soft mode can dominate that part in a cell.", "known_error": "These weren't themselves checked against measurements. In 356 oxide cells both constants were a median 2% above those of a method in VASP, whose static constant erred by about 25% against measured oxides. That one was 1.6 to 1.8 times too high for five of nine films with much La or Zr, and only 0.4 to 0.6 of the four highest measured constants, those of Nb₂O₅, SrTa₂O₆, LaLuO₃ and a bismuth borate.", "electronic_dielectric_constant": 4.77, "static_dielectric_constant": 22.9, "mean_born_charges_e": {"Mg": 2.23, "N": -3.14, "O": -2.55, "Sr": 2.73, "Zr": 4.89}}, "notes_on_the_results": {"remarks": ["1 of the 6 melts showed Bragg peaks at first, and ended amorphous only when cooled again, faster."]}, "run_times": ["r²SCAN+rVV10 relaxation, perturbation theory with a field and Allen–Feldman sums in our DFT code (96 atoms): 637 s on 16 vCPUs (AMD EPYC)."]}